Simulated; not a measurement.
{"formula": "CdZn4Se4S", "space_group": "Imm2", "property": "point defect", "of": {"defect": "Co on Zn's site", "site": ["Zn", "4d", 0, 0.4007, 0.0198]}, "method": {"name": "r²SCAN supercell at one k-point, searched from several starting structures in PBEsol, corrected for its size, and set against HSE06's band edges", "program": "VASP 6.6.1, with our DFT code for the band edges and the permittivity, and pydefect 0.10.1 for the correction", "known_error": "Twenty-nine levels of Ti to Cu, nearly all in tetrahedral semiconductors, were 0.2 eV from measured ones on average, but both in gaps of over 3.5 eV were 0.8 too high; formation energies were 0.5 eV off for Schottky and Frenkel pairs, nearly all in halides, and a like calculation of neutral oxygen vacancies was 0.8 eV off."}, "notes": ["Where Co has a partly filled d or f shell, its levels are less sure, since r²SCAN misplaces such a shell.", "The remaining notes are on the crystal's structure and ground state.", "The gap in r²SCAN is typically 20 to 30% too narrow, by our tests."], "caution": "Some of these results are doubtful; see the notes after them.", "structure": {"cell": {"a": 4.03, "b": 20.11, "c": 5.722}, "sites": [["Cd", "2a", 0, 0, 0], ["Zn", "4d", 0, 0.203, 0.0213], ["Zn", "4d", 0, 0.4007, 0.0198], ["Se", "4d", 0, 0.105, 0.2758], ["Se", "4d", 0, 0.3016, 0.2743], ["S", "2b", 0, 0.5, 0.2309]], "relaxed_in": "r²SCAN", "starting_structure": "a calculated one from the Materials Project"}, "values": {"host_band_gap_eV": 2.3, "stable_charges": [1, 0], "transition_levels": [{"charges": "+1/0", "above_valence_band_eV": 0.02, "below_conduction_band_eV": 2.28}], "formation_energy_with_fermi_level_at_valence_band_top_eV": {"+1": 0.11, "0": 0.13, "-1": 2.44}, "formation_energy_with_fermi_level_in_mid_gap_eV": 0.13, "growth_for_these_energies": {"favours_the_defect": "most", "chemical_potentials_from_elements_at_0_K_eV": {"Co": 0.0, "Zn": -0.94}, "in_equilibrium_with": ["the phases into which the crystal would decompose, in its place", "solid ZnS from the Materials Project", "solid CoS from our own calculations"]}, "unpaired_electrons": {"+1": 4, "0": 3}}, "ground_state": {"method": "r²SCAN", "program": "our DFT code", "energy_above_hull_meV_per_atom": 13, "magnetic_order": "none"}, "notes_on_the_results": {"notes": ["Charges from +3 to −3 were calculated, in a supercell of 50 atoms whose images lie 9.9 Å apart. There, at one mean-value k-point, away from Γ, VASP relaxed 35 defect structures with PBEsol, and then, with r²SCAN, the best at each charge that the defect held. A relaxation stops, often at its first step in the second functional, once it is predicted to gain under 4 meV more in the first or 8 meV in the second, and that gain is counted. One that runs out of steps may have up to 50 meV left. The size correction (after Kumagai and Oba) uses a static permittivity of 9.5. Of two sites it is on the one that is lowest at a charge of +1, by 0.01 eV in PBEsol. Its other charges were started only there, and on another site its levels may differ.", "Aligned by the mean electrostatic potential, HSE06's valence-band top lies 0.34 eV below r²SCAN's, and its conduction-band bottom 0.21 eV above r²SCAN's, whose gap is 1.75 eV with the supercell's settings. Unless it is said below, a deep level stays put while those edges move, so its depth changes by that edge's shift.", "No negative state was found to be stable in the gap (though the crossing (0/−1) lies only 0.01 eV inside the conduction band).", "At a charge of +1, with four unpaired electrons and 74% of the atoms' spin on one Co, it has 1 S at 2.25 Å and 3 Se at 2.39 Å, where Zn had 1 S at 2.33 Å and 3 Se at 2.46 Å. At a charge of 0, with three unpaired electrons and 89% of the atoms' spin on one Co, it has 1 S at 2.28 Å and 3 Se at 2.43 Å, where Zn had 1 S at 2.33 Å and 3 Se at 2.46 Å.", "These energies put the crystal 13 meV per atom above its competing phases of other formulas, which is within the functional's error, so it is taken as level with them, which narrows the chemical potentials' range or fixes them.", "With the Fermi level at the valence-band top, the formation energy is 1.39 eV at a charge of +3 and 10.57 eV at −3. By these runs those charges are never stable, and in a larger cell the defect may not keep them.", "The level (+1/0) lies inside r²SCAN's own valence band, and would leave the gap if it moved with that edge to HSE06's. The level (+1/0) lies so near the valence-band top that the charge +1 may not be stable. Only the nearest neighbours are listed, so longer bonds may be left out."]}, "run_times": {"this_property": ["Our DFT code, r²SCAN single point (10 atoms, 40 k-points): 6 s on 4 vCPUs (AMD EPYC 9R45).", "Our DFT code, HSE06 single point (10 atoms, 48 k-points): 54 s on 16 vCPUs (Intel Xeon).", "Our DFT code, r²SCAN single point with band energies (10 atoms, 100 k-points, bands at 4 k-points): 33 s on 4 vCPUs (Intel Xeon Platinum 8259CL).", "Our DFT code, r²SCAN DFPT Γ-point phonons, permittivity and Born charges with their ground state (10 atoms, 60 k-points, 405-point k-mesh for the density and further k-points of its own for the field's response): 6.5 min on 4 vCPUs (Intel Xeon 6975P-C).", "pydefect, finite-size charge corrections, 42 runs: 2 to 3 s each on 4 vCPUs (AMD EPYC), summing to 1.7 min.", "Its runs, timed or not, include those on the perfect crystal, and any on an element, but not those behind its hull of competing phases."]}}